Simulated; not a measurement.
{"formula": "Mg2BrCl3", "space_group": "R-3m", "property": "point defect", "of": {"defect": "S on Cl's site"}, "method": {"name": "DD-RSH-CAM supercell at one k-point, with the atoms held where r²SCAN+rVV10 left them after a search in PBEsol, and corrected for its size", "program": "VASP 6.6.1, with our DFT code for the band gap and the permittivities, and pydefect 0.10.1 for the correction", "known_error": "Four deep acceptors' levels were 0.4 to 1.2 eV deeper than measured."}, "notes": ["Charges from +3 to −1 were calculated, in a supercell of 48 atoms whose images lie 10.4 Å apart. There, at one mean-value k-point, away from Γ, VASP relaxed 15 defect structures with PBEsol, and then, with r²SCAN+rVV10, the best at each charge that the defect held. A relaxation stops, often at its first step in the second functional, once it is predicted to gain under 4 meV more in the first or 8 meV in the second, and that gain is counted. One that runs out of steps may have up to 50 meV left. The size correction (after Kumagai and Oba) uses a static permittivity of 3.5 to 6.3 by axis.", "The remaining notes are on the crystal's structure and ground state.", "The gap of a halide in r²SCAN+rVV10 is typically 25 to 35% too narrow, by our tests."], "caution": "Some of these results are doubtful; see the notes after them.", "values": {"host_band_gap_eV": 8.42, "stable_charges": [3, 1, 0, -1], "further_charges_may_be_stable": true, "transition_levels": [{"charges": "+3/+1", "above_valence_band_eV": 1.86, "below_conduction_band_eV": 6.56}, {"charges": "+1/0", "above_valence_band_eV": 2.36, "below_conduction_band_eV": 6.06}, {"charges": "0/-1", "above_valence_band_eV": 3.71, "below_conduction_band_eV": 4.7}]}, "structure": {"cell": {"a": 7.346, "c": 18.01}, "sites": [["Mg", "3a", 0, 0, 0], ["Mg", "9e", 0.5, 0, 0], ["Br", "6c", 0, 0, 0.2459], ["Cl", "18h", 0.1657, 0.8343, 0.5921]], "relaxed_in": "r²SCAN+rVV10", "starting_structure": "a calculated one from the Alexandria database"}, "ground_state": {"method": "r²SCAN+rVV10", "program": "our DFT code", "energy_above_hull_meV_per_atom": 5, "magnetic_order": "none"}, "notes_on_the_results": {"notes": ["VASP then ran DD-RSH-CAM on five of the defect's structures and on the perfect cell, with the atoms held. Those are the states that were stable in r²SCAN or might become so, and the hybrid hasn't tested any other charge. The valence-band top is the perfect cell's highest level, moved by r²SCAN's step from its k-point to the true top, and the gap of 8.4 eV is DD-RSH-CAM's by our DFT code. DD-RSH-CAM's share of exact exchange falls from 100% at short range to 35% at long range, which is the inverse of the crystal's electronic permittivity, and is half way between at 0.4 Å.", "As the Fermi level rises through the gap, the defect's charge goes from +3 to +1, then 0, then −1. (+3/+1) lies 1.86 eV above the valence-band top and 6.56 eV below the conduction-band bottom. It takes more than one electron at once (negative U), and there the charge +2 lies 0.69 eV higher. (+1/0) lies 2.36 eV above the valence-band top and 6.06 eV below the conduction-band bottom. (0/−1) lies 3.71 eV above the valence-band top and 4.70 eV below the conduction-band bottom.", "Counting from the valence-band top, the study from r²SCAN+rVV10's energies, in HSE06's gap of 6.5 eV, has (+3/+1) at 0.84 eV; (+1/0) at 1.08 eV; (0/−1) at 2.56 eV. That puts (+3/+1) 5.68 eV, (+1/0) 5.44 eV and (0/−1) 3.95 eV below HSE06's conduction-band bottom.", "At a charge of −1, it has 3 Mg at 2.39 Å, where Cl had 3 Mg at 2.51 Å. At a charge of 0, with one unpaired electron and 83% of the atoms' spin on one S, it has 3 Mg at 2.48 Å, where Cl had 3 Mg at 2.51 Å. At a charge of +1, it has 1 Br at 2.29 Å and 3 Mg at 2.47 to 2.70 Å, where Cl had 3 Mg at 2.51 Å, and lies 0.7 Å off the site. At a charge of +3, it has 2 Cl at 2.30 to 2.48 Å and 2 Br at 2.31 to 2.82 Å, where Cl had 3 Mg at 2.51 Å (of which 3 Mg are now 3.80 to 4.08 Å away), and lies 2.2 Å off the site, and one Mg atom has moved 3.7 Å away from the defect's site.", "At a charge of +3, DD-RSH-CAM leaves a force of 1.0 eV/Å, net of any in the perfect cell, on an atom, so that state might gain up to some tenths of an eV by relaxing.", "No charge more positive than +3 was calculated, though it may reach one, so a level may be missing. At a charge of +3 it has moved so far that it is really an interstitial beside a vacancy. Only the nearest neighbours are listed, so longer bonds may be left out."]}, "run_times": {"this_property": ["Our DFT code, r²SCAN DFPT permittivity and Born charges with their ground state (12 atoms, 3×3×3 k-mesh, further k-points of its own for the field's response): 24 s on 4 vCPUs (Intel Xeon).", "Our DFT code, RPA@r²SCAN dielectric matrix at one q-point with its ground state (12 atoms, 4 k-points, 1,170 empty bands, 150 eV screening cutoff): 26 s on 16 vCPUs (Intel Xeon).", "Our DFT code, DD-RSH-CAM single point (12 atoms, 25 k-points): 38 s on 16 vCPUs (Intel Xeon).", "Our DFT code, r²SCAN single point, 2 runs (12 atoms): 6 s (3×3×3 k-mesh) and 7 s (5×5×5 k-mesh) on 4 vCPUs.", "Our DFT code, r²SCAN single point with band energies, 3 runs (12 atoms): from 6 s (3×3×3 k-mesh, bands at 3 k-points) to 8 s (4×4×4 k-mesh, bands at 4 k-points) on 4 vCPUs, summing to 22 s.", "Our DFT code, HSE06 single point (12 atoms, 25 k-points): 17 s on 16 vCPUs (Intel Xeon).", "Our DFT code, r²SCAN DFPT Γ-point phonons, permittivity and Born charges with their ground state (12 atoms, 3×3×3 k-mesh, further k-points of its own for the field's response): 21 s on 16 vCPUs (Intel Xeon).", "pydefect, finite-size charge corrections, 20 runs: 2 s each on 4 vCPUs, summing to 40 s.", "Its runs, timed or not, include those on the perfect crystal, and the semilocal search for the defect's structures."]}}